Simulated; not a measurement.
{"formula": "Bi3MnO7", "space_group": "Pm", "property": "piezoelectric response", "method": {"name": "r²SCAN+U (U = 1.7 eV on Mn), from the Berry phases and stresses of strained cells, the Born charges and the vibrations at Γ, at 0 K, with those charges from Berry phases, and with the electronic permittivity in HSE06, in its magnetic order", "program": "dft", "known_error": "In our tests of r²SCAN on three crystals like wurtzite, d₃₃ was 2 to 20% from the measured one, and a soft crystal's coefficients, or those whose electrons' and atoms' parts largely cancel, can be much further off; none of those tests was on a magnet."}, "notes": ["Perturbation theory here doesn't take r²SCAN with spin, so the electronic permittivity, on which k² and g rest in part, is HSE06's. In our tests HSE06's electronic permittivity was 5% below the measured one in MnO, and 7 to 25% below PBEsol+U's in four oxides.", "The coefficients are the independent ones of one domain, in Voigt's notation, with x along a and y in the plane of a and b. e is for a held strain, and d for a free crystal. Both change sign in the inverted crystal.", "The values leave out spin–orbit coupling.", "The remaining notes are on the crystal's structure and ground state.", "In our tests on oxides, the gap in r²SCAN with a U missed measured ones by 0.5 eV on average, and was about as often too wide as too narrow.", "r²SCAN+U can choose the wrong magnetic order, or give one to a crystal that really has none."], "caution": "The crystal's structure or ground state is in some doubt; see the notes after the results.", "values": {"largest_longitudinal_e_C_per_m2": 1.75, "largest_longitudinal_d_pC_per_N": 12.0, "largest_shear_d_pC_per_N": 17.1, "size_of_hydrostatic_d_pC_per_N": 16.6, "largest_longitudinal_g_mV_m_per_N": 47.8, "largest_thickness_coupling_k2_percent": 9.6, "largest_shear_thickness_coupling_k2_percent": 4.3, "largest_clamped_film_e31f_C_per_m2": 1.02, "largest_harvesting_figure_GPa": 4.2, "e_C_per_m2": {"e11": 1.56, "e12": 1.51, "e13": 0.69, "e15": 0.35, "e24": 0.47, "e26": 0.36, "e31": 0.6, "e32": 0.44, "e33": 1.07, "e35": -0.27}, "d_pC_per_N": {"d11": 10.4, "d12": 5.9, "d13": -1.3, "d15": 10.6, "d24": 11.8, "d26": 10.0, "d31": 1.8, "d32": -0.5, "d33": 6.0, "d35": -5.1}, "elastic_constants_GPa": {"C11": 131, "C12": 53.5, "C13": 62.0, "C22": 204, "C23": 60.7, "C33": 157, "C44": 54.5, "C55": 42.8, "C66": 57.0, "C15": -2.5, "C25": -16.2, "C35": -9.8, "C46": -17.5}}, "structure": {"cell": {"a": 6.487, "b": 7.452, "c": 6.576, "beta": 106.5}, "sites": [["Bi", "1a", 0, 0, 0], ["Bi", "1a", 0.4125, 0, 0.5178], ["Bi", "1b", 0.4147, 0.5, 0.5872], ["Bi", "1b", 0.923, 0.5, 0.014], ["Bi", "2c", 0.8635, 0.2435, 0.4503], ["Mn", "2c", 0.4406, 0.2568, 0.0296], ["O", "1a", 0.0234, 0, 0.3417], ["O", "1a", 0.3844, 0, 0.0758], ["O", "1a", 0.768, 0, 0.6178], ["O", "1b", 0.0367, 0.5, 0.3376], ["O", "1b", 0.4772, 0.5, 0.9599], ["O", "1b", 0.7731, 0.5, 0.694], ["O", "2c", 0.1381, 0.2891, 0.9887], ["O", "2c", 0.3916, 0.2173, 0.7351], ["O", "2c", 0.5145, 0.2882, 0.3333], ["O", "2c", 0.7539, 0.2448, 0.0814]], "relaxed_in": "r²SCAN+U (U = 1.7 eV on Mn)", "starting_structure": "a calculated one from the Alexandria database"}, "ground_state": {"method": "r²SCAN+U", "program": "dft", "energy_above_hull_meV_per_atom": 54, "magnetic_order": "antiferromagnetic"}, "notes_on_the_results": {"notes": ["The longitudinal e is largest in size along (x, y, z) = (0.96, 0.00, 0.29), at +1.75 C/m². Of that, +0.08 comes from the electrons with the atoms held, and +1.67 from the atoms' shifts.", "A plate's most nearly longitudinal thickness vibration has a coupling k² of up to 9.6%, with the plate's normal along (x, y, z) = (0.94, 0.00, 0.33). Along it, the static permittivity with the cell held is 24.9, and the stiffness against stretching is 130 GPa. A shear thickness vibration's k² is up to 4.3%, with the normal along (x, y, z) = (−0.91, 0.00, 0.42). Its motion is along (x, y, z) = (0.50, 0.00, 0.87), with an e of 0.71 C/m² in size and a stiffness at zero field of 44.3 GPa. The static permittivity along that normal is 28.6.", "In a film that its substrate holds in the plane, the transverse coefficient e₃₁,f, which is the charge on its faces for a stretch in the plane, is up to 1.02 C/m² in size, with the film's normal along (x, y, z) = (−0.97, 0.00, 0.23). With that normal, e₃₁,f is −1.02 C/m² for a stretch along (x, y, z) = (0.00, 1.00, 0.00), against −0.19 for one across that. Of the −1.02, +0.05 comes from the electrons with the atoms held, and −1.07 from the atoms' shifts. The harvesting figure e₃₁,f²/ε is up to 4.2 GPa, with the normal along (x, y, z) = (0.79, 0.00, 0.62), where e₃₁,f is 0.98 C/m² in size and the film's relative permittivity is 25.6.", "In size, the largest longitudinal d is 12.0 pC/N, along (x, y, z) = (0.96, 0.00, 0.27). The largest voltage coefficient g of a plate with electrodes on its faces, which is d over the free crystal's permittivity, both along its normal, is 47.8 mV m/N, along (x, y, z) = (0.95, 0.00, 0.32). The largest shear coefficient of any cut is 17.1 pC/N in size, with the field along (x, y, z) = (−0.88, 0.28, 0.39), and the shear in a plane that contains the field. The hydrostatic coefficient, which is the polarisation that an equal pressure on all sides gives, is 16.6 pC/N in size.", "For comparison, the crystal was relaxed again and calculated wholly in PBEsol, with a U of 3.9 eV on Mn. Its volume there is 1.3% smaller. Its gap on the k-mesh is then 0.29 eV. That gives a largest longitudinal e of 1.14 C/m² and d of 8.1 pC/N. That relaxation, and any run in PBEsol with phonons or Berry phases, count in this record's times, but not in its values.", "The remaining notes are on the crystal's structure and ground state.", "The crystal's relaxation began in space group C222_1 with 22 atoms in the primitive cell, and didn't keep that symmetry.", "Against the structure on which the magnetic orders were first compared, the lowest one's relaxation strains the crystal by up to 1.9% and shifts atoms by up to 0.87 Å.", "The ground state's band edges weren't searched for again with spin–orbit coupling, so its gap with that may be too wide."]}, "run_times": {"this_property": ["r²SCAN+U finite-difference Γ-point phonons with their ground state (44 atoms, 75 k-points, spin-polarised): 3.2 h on 16 vCPUs (AMD EPYC).", "r²SCAN+U single point with Berry-phase polarisation, 86 runs (44 atoms, spin-polarised): from 98 s (96 k-points) to 10 min (175 k-points) on 16 vCPUs, summing to 4.5 h.", "HSE06 single point (44 atoms, 16 k-points, spin-polarised): 3.8 min on 16 vCPUs (AMD EPYC).", "HSE06 DFPT permittivity and Born charges with their ground state (44 atoms, 16 k-points, further k-points of its own for the field's response, spin-polarised): 48 min on 32 vCPUs (AMD EPYC).", "PBEsol+U single point, 8 runs (44 atoms, spin-polarised): from 18 s (24 k-points) to 38 s (96 k-points) on 16 vCPUs (AMD EPYC), summing to 3.7 min.", "PBEsol+U search for the lowest filling of the orbitals (44 atoms, 9 k-points, spin-polarised, light settings): 73 s on 4 vCPUs (AMD EPYC).", "PBEsol+U relaxation (44 atoms, 36 k-points, spin-polarised, 9 steps): 93 s on 16 vCPUs (AMD EPYC).", "PBEsol+U single point with band energies, 2 runs (44 atoms, 75 k-points, spin-polarised): 56 s (bands at 26 k-points) and 2.7 min (bands at 96 k-points) on 16 vCPUs (AMD EPYC).", "PBEsol+U DFPT Γ-point phonons, permittivity and Born charges with their ground state (44 atoms, 75 k-points, further k-points of its own for the field's response, spin-polarised): 38 min on 16 vCPUs (AMD EPYC).", "PBEsol+U single point with Berry-phase polarisation, 9 runs (44 atoms, 175 k-points, spin-polarised): 1.8 to 4.1 min each on 16 vCPUs, summing to 22 min.", "Together these used 168 vCPU-hours."]}}